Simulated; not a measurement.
{"title": "PH₃(g) + CH₃* → PH₂* + CH₄(g), at a surface In atom on InAs(110)", "sort": "exchange with a surface group", "process": "epitaxy on InAs from the vapour, or its doping, pretreatment or contamination", "equation": "PH₃(g) + CH₃* → PH₂* + CH₄(g)", "surface": "InAs(110): unreconstructed, and the face of cleavage rather than the usual one of growth. It is clean but for the reacting site. The site is two bonded surface atoms (In and As), of which the first bears CH₃ and the second H. The step takes place at the first of those two atoms. In the equation, * marks a group on the surface.", "molecules": ["phosphine"], "series": [{"series": "exchange with a surface group, as the crystal changes (reaction: PH₃(g) + CH₃* → PH₂* + CH₄(g); face: (110); cover of the other sites: none; other atom's group: H)", "what_changes": "the crystal", "here": "InAs, at a surface In atom"}, {"series": "exchange with a surface group, as the reaction changes (crystal: InAs; face: (110); cover of the other sites: none; other atom's group: H; at a surface In atom)", "what_changes": "the reaction", "here": "PH₃(g) + CH₃* → PH₂* + CH₄(g)"}], "method": {"slab": "The slab has 5 atomic layers, and was built at the bulk's r²SCAN+rVV10 lattice constants. Its lowest layer is held, as is the underside's ending of H. The top's reconstruction and cover were chosen, and weren't tested against others. For this record DFT relaxed all but the 24 held atoms of the slab's 77 (In₃₀As₃₀CH₁₆), in a periodic cell of 12.90 by 12.17 Å at 90° (1.57 nm²) that is 27.5 Å high.", "dft": "Plane-wave PAW DFT in our DFT code, with a cutoff of 510 eV (around which the plane waves fade out), a 2×2 mesh of k-points shifted from Γ by 0.5 and 0.5 of a step, Gaussian smearing of 0.02 eV and a dipole correction. Each gas is one molecule in a box, at the same cutoff. Structures were converged on r²SCAN+rVV10's own forces, to 0.03 eV/Å unless a doubt says otherwise, by our optimiser, in which a learned potential only chooses the next point. Each energy is then a single point with a search for lower electronic states, magnetic ones included. The values in HSE06-D3(BJ), rev-vdW-DF2, RPBE and ωB97M-V are such single points on r²SCAN+rVV10's structures, and not those methods' own minima or saddles. RPBE has no dispersion term, so can put a state that dispersion binds, as it does a large adsorbed molecule, far too high.", "search": "Paths were searched with the potential PET-MAD (PET-MAD-S 1.6, learned from r²SCAN without spin), with D3(BJ) added. From 1 choice of reacting atoms it relaxed 112 poses with the bonds half made, tried to climb from 16 of them to saddles, and drove the bonds from 10 other starts, and found 11 paths, repeats included. 3 of the lowest paths were then tried in DFT. The record gives one that runs downhill from the gas if there is one, and otherwise the lowest, preferring those without side reactions. Each saddle has a negative curvature in DFT, and was followed down on both sides. A lower path, or another reaction altogether, may exist. Any barrier between the gas and the path's start wasn't searched for in DFT.", "zero_point_terms": "They are harmonic, from the vibrations of 13 atoms at and around the reacting bonds, with all the others held. Each is for r²SCAN+rVV10's own states, and needn't suit a method whose value is between others.", "warnings": "The optimiser's points go through the program's interface for dynamics, which can warn of a trajectory's energy whenever the search jumps to an unrelated structure. A real change of electronic state at a given structure shows against its single point, and is then listed as a doubt."}, "known_errors": ["This sort of step hasn't been checked against measurements. Where 17 of our saddles' energies from the gas were set against experiments, mostly for small molecules on silicon and metals, r²SCAN+rVV10 was off by 0.38 eV on average (70% of their mean size), and too low in 16. On the same structures the error was 0.30 eV (55%) in rev-vdW-DF2, 0.28 eV (51%) in RPBE.", "In 94 random steps of this kind, a second search with two to four times the tries found a path more than 0.1 eV lower, or one with no barrier, in 6, where barriers averaged 1.0 eV. Six slower ones hadn't ended, and neither search can find a mechanism that wasn't among its routes.", "On our structures, mostly of non-metals, VASP's single points repeated 133 of r²SCAN+rVV10's barriers to 0.008 eV on average (1% of their mean size), and 159 reaction energies to 0.012 eV (1%). A finer k-mesh moved such values by under 0.01 eV on average (under 1%), and by 0.17 eV at most.", "Energies are electronic ones, extrapolated to no smearing, with no zero-point, thermal or entropy terms and no spin–orbit coupling. They hold for this slab and coverage, and the slab's size wasn't varied for this case."], "reacting_bonds": {"site_and_mechanism": "the molecule's H atom bonds to the surface group's C atom, and the rest of the molecule stays on the surface", "bonds_to_form": ["H79–C74"], "bonds_to_break": ["P78–H79", "In8–C74"], "pairs_that_the_search_drew_together": ["P78–In8"]}, "outcome": "One saddle was found on the path.", "values": [{"quantity": "barrier", "definition": "The energy of the saddle less that of the path's start.", "eV": {"r²SCAN+rVV10": 1.02, "HSE06-D3(BJ)": 1.08, "rev-vdW-DF2": 1.02, "RPBE": 1.11, "ωB97M-V": 1.29}, "agreement": "The slab's 4 methods with dispersion span 0.27 eV, or 26% of r²SCAN+rVV10's value.", "zero_point_term_to_add_eV": {"r²SCAN+rVV10": -0.08}}, {"quantity": "saddle's energy from the gas", "definition": "The energy of the saddle less that of the reactants apart. It's negative where the saddle lies below the gas's level.", "eV": {"r²SCAN+rVV10": 0.26, "HSE06-D3(BJ)": 0.19, "rev-vdW-DF2": 0.41, "RPBE": 0.98, "ωB97M-V": 0.52}, "agreement": "The slab's 4 methods with dispersion agree on the sign, and span 0.33 eV, or 127% of r²SCAN+rVV10's value. RPBE, without dispersion, has the same sign as r²SCAN+rVV10.", "zero_point_term_to_add_eV": {"r²SCAN+rVV10": -0.02}}, {"quantity": "reverse barrier", "definition": "The energy of the saddle less that of the path's end.", "eV": {"r²SCAN+rVV10": 1.41, "HSE06-D3(BJ)": 1.45, "rev-vdW-DF2": 1.46, "RPBE": 1.64, "ωB97M-V": 1.65}, "agreement": "The slab's 4 methods with dispersion span 0.24 eV, or 17% of r²SCAN+rVV10's value.", "zero_point_term_to_add_eV": {"r²SCAN+rVV10": -0.11}}, {"quantity": "adsorption energy", "definition": "The energy of the path's start less that of the reactants apart. It's negative where the gas binds, before it reacts. Only places near the reacting sites were searched.", "eV": {"r²SCAN+rVV10": -0.76, "HSE06-D3(BJ)": -0.9, "rev-vdW-DF2": -0.61, "RPBE": -0.14, "ωB97M-V": -0.77}, "agreement": "The slab's 4 methods with dispersion agree on the sign, and span 0.29 eV, or 38% of r²SCAN+rVV10's value. RPBE, without dispersion, has the same sign as r²SCAN+rVV10.", "zero_point_term_to_add_eV": {"r²SCAN+rVV10": 0.06}}, {"quantity": "reaction energy", "definition": "The energy of the products apart less that of the reactants apart. It's negative where the step releases energy. The surface after was relaxed from this path's end, and may not be in its lowest form.", "eV": {"r²SCAN+rVV10": -0.91, "HSE06-D3(BJ)": -0.99, "rev-vdW-DF2": -0.88, "RPBE": -0.82, "ωB97M-V": -0.85}, "agreement": "The slab's 4 methods with dispersion agree on the sign, and span 0.14 eV, or 15% of r²SCAN+rVV10's value. RPBE, without dispersion, has the same sign as r²SCAN+rVV10.", "zero_point_term_to_add_eV": {"r²SCAN+rVV10": 0.06}}, {"quantity": "reaction energy before anything leaves", "definition": "The energy of the path's end less that of the reactants apart.", "eV": {"r²SCAN+rVV10": -1.15, "HSE06-D3(BJ)": -1.27, "rev-vdW-DF2": -1.05, "RPBE": -0.66, "ωB97M-V": -1.13}, "agreement": "The slab's 4 methods with dispersion agree on the sign, and span 0.22 eV, or 19% of r²SCAN+rVV10's value. RPBE, without dispersion, has the same sign as r²SCAN+rVV10.", "zero_point_term_to_add_eV": {"r²SCAN+rVV10": 0.09}}, {"quantity": "desorption energy of what leaves", "definition": "The energy of the products apart less that of the path's end. It includes the surface's relaxation afterwards, and no barrier to it was searched for.", "eV": {"r²SCAN+rVV10": 0.24, "HSE06-D3(BJ)": 0.28, "rev-vdW-DF2": 0.18, "RPBE": -0.15, "ωB97M-V": 0.28}, "agreement": "The slab's 4 methods with dispersion agree on the sign, and span 0.10 eV, or 42% of r²SCAN+rVV10's value. RPBE, without dispersion, has the opposite sign to r²SCAN+rVV10.", "zero_point_term_to_add_eV": {"r²SCAN+rVV10": -0.03}}], "rate_constants": {"about": "log₁₀ of rates in s⁻¹ over one saddle at one site, by harmonic transition-state theory. Each takes its method's energies, and r²SCAN+rVV10's quantum vibrations of the atoms that the zero-point terms cover, with those under 50 cm⁻¹ raised to that. The spread is that of the methods with dispersion. It isn't the whole error, since tunnelling, other paths, anharmonic motion and the other atoms' entropy are left out. None is given where a barrier is too low for the theory, or from a molecule that the method binds by under 3kT. They haven't been checked against measurements, and aren't rates of growth or etching.", "tables": [{"of": "From the gas over the saddle. It's for a free site and an ideal gas at 1 Torr, and holds while adsorbed molecules mostly desorb again. None is given where they would mostly fill the site.", "rates": [{"celsius": 400, "log10_per_second": {"r²SCAN+rVV10": -0.3, "HSE06-D3(BJ)": 0.2, "rev-vdW-DF2": -1.4, "RPBE": -5.7, "ωB97M-V": -2.3}, "spread_in_decades": 2.5}, {"celsius": 550, "log10_per_second": {"r²SCAN+rVV10": 0.1, "HSE06-D3(BJ)": 0.6, "rev-vdW-DF2": -0.8, "RPBE": -4.3, "ωB97M-V": -1.5}, "spread_in_decades": 2.1}, {"celsius": 700, "log10_per_second": {"r²SCAN+rVV10": 0.4, "HSE06-D3(BJ)": 0.8, "rev-vdW-DF2": -0.3, "RPBE": -3.3, "ωB97M-V": -0.9}, "spread_in_decades": 1.7}]}, {"of": "From the path's start over the saddle. The molecule can desorb instead, so this doesn't rank gases by how readily they react.", "rates": [{"celsius": 400, "log10_per_second": {"r²SCAN+rVV10": 4.5, "HSE06-D3(BJ)": 4.0, "rev-vdW-DF2": 4.5, "RPBE": null, "ωB97M-V": 2.4}, "spread_in_decades": 2.1}, {"celsius": 550, "log10_per_second": {"r²SCAN+rVV10": 5.8, "HSE06-D3(BJ)": 5.4, "rev-vdW-DF2": 5.8, "RPBE": null, "ωB97M-V": 4.1}, "spread_in_decades": 1.7}, {"celsius": 700, "log10_per_second": {"r²SCAN+rVV10": 6.7, "HSE06-D3(BJ)": 6.3, "rev-vdW-DF2": 6.7, "RPBE": null, "ωB97M-V": 5.2}, "spread_in_decades": 1.5}]}, {"of": "Backwards from the path's end over the saddle. The molecule can desorb instead, so this doesn't rank gases by how readily they react.", "rates": [{"celsius": 400, "log10_per_second": {"r²SCAN+rVV10": 0.4, "HSE06-D3(BJ)": 0.1, "rev-vdW-DF2": null, "RPBE": null, "ωB97M-V": -1.4}}, {"celsius": 550, "log10_per_second": {"r²SCAN+rVV10": 2.1, "HSE06-D3(BJ)": 1.9, "rev-vdW-DF2": null, "RPBE": null, "ωB97M-V": 0.7}}, {"celsius": 700, "log10_per_second": {"r²SCAN+rVV10": null, "HSE06-D3(BJ)": null, "rev-vdW-DF2": null, "RPBE": null, "ωB97M-V": 2.1}}]}]}, "states": {"about": "All of these are r²SCAN+rVV10's, unless a key names another method. An atom's number is its place in the cell, and a bonded neighbour is any atom within about 1.3 times the sum of the covalent radii, which at a saddle can be a mere contact. Energies count from the surface before the step, with any arriving gas far away. An imaginary wavenumber is from DFT's curvature along a direction that the optimiser's model gave, so its size is a lower limit. Stiff vibrations are the harmonic ones above 1300 cm⁻¹, of the atoms around the reacting bonds alone. A slab's gap and edges are those of the whole thin slab at its k-points, surface states and underside included, so they aren't the material's own. Those points omit Γ, so they can overstate even the slab's gap, and serve only to compare states. Where a molecule has no bound empty level, its LUMO is a state of its box. The dipole is the whole cell's, and is positive where its positive end is on top.", "in_order": [{"state": "the surface before the step", "is": "a minimum", "lengths_Å": {"In8–C74": 2.17}, "stiff_vibrations_per_cm": [1444, 1446, 2176, 3030, 3127, 3131], "bonded_neighbours_Å": {"In8": "C74 2.17, As5 2.63, As20 2.66, As4 2.78", "C74": "H75 1.09, H76 1.09, H77 1.09, In8 2.17"}, "bader_charges_e": {"In8": 0.96, "C74": -0.37}, "gap_eV": {"r²SCAN+rVV10": 1.83, "HSE06-D3(BJ)": 2.18}, "band_edges_from_the_vacuum_eV": {"r²SCAN+rVV10": {"highest_filled": -5.29, "lowest_empty": -3.45}, "HSE06-D3(BJ)": {"highest_filled": -5.45, "lowest_empty": -3.27}}, "dipole_e_Å": 0.18}, {"state": "the arriving gas", "is": "a molecule of PH₃", "lengths_Å": {"P78–H79": 1.42}, "stiff_vibrations_per_cm": [2395, 2403, 2405], "bonded_neighbours_Å": {"P78": "H79 1.42, H80 1.42, H81 1.42", "H79": "P78 1.42"}, "bader_charges_e": {"P78": 1.52, "H79": -0.51}, "homo_lumo_gap_eV": {"r²SCAN+rVV10": 6.77, "HSE06-D3(BJ)": 6.92}}, {"state": "the path's start", "is": "a minimum", "energy_eV": -0.76, "lengths_Å": {"H79–C74": 2.96, "P78–H79": 1.41, "In8–C74": 2.18, "P78–In8": 4.91}, "bonded_neighbours_Å": {"In8": "C74 2.18, As5 2.63, As20 2.66, As4 2.75", "C74": "H77 1.09, H75 1.09, H76 1.09, In8 2.18", "P78": "H79 1.41, H81 1.41, H80 1.41, In7 2.75", "H79": "P78 1.41"}, "bader_charges_e": {"In8": 0.96, "C74": -0.37, "P78": 1.57, "H79": -0.48, "sum over the atoms from the gas": 0.12}, "gap_eV": {"r²SCAN+rVV10": 1.85, "HSE06-D3(BJ)": 2.2}, "dipole_e_Å": 0.55, "other_bonds_since_the_reactants": "In7–P78 formed"}, {"state": "the saddle", "is": "a saddle", "energy_eV": 0.26, "lengths_Å": {"H79–C74": 1.46, "P78–H79": 1.73, "In8–C74": 2.38, "P78–In8": 3.86}, "angles_deg": {"P78–H79–C74": 159, "In8–C74–H79": 77}, "imaginary_wavenumber_per_cm": 1218, "bonded_neighbours_Å": {"In8": "C74 2.38, As5 2.63, As20 2.63, As4 2.67", "C74": "H76 1.09, H75 1.09, H77 1.10, In8 2.38", "P78": "H81 1.41, H80 1.42, H79 1.73, In7 2.60", "H79": "P78 1.73"}, "bader_charges_e": {"In8": 0.94, "C74": -0.42, "P78": 0.82, "H79": 0.18}, "gap_eV": {"r²SCAN+rVV10": 1.87, "HSE06-D3(BJ)": 2.22}, "dipole_e_Å": 0.41, "other_bonds_since_the_reactants": "In7–P78 formed"}, {"state": "the path's end", "is": "a minimum", "energy_eV": -1.15, "lengths_Å": {"H79–C74": 1.09, "P78–H79": 3.21, "In8–C74": 3.14, "P78–In8": 5.26}, "bonded_neighbours_Å": {"In8": "As5 2.57, As20 2.59, As4 2.63", "C74": "H76 1.09, H75 1.09, H77 1.09, H79 1.09", "P78": "H81 1.42, H80 1.42, In7 2.54", "H79": "C74 1.09"}, "bader_charges_e": {"In8": 0.81, "C74": -0.04, "P78": 0.71, "H79": 0.0}, "gap_eV": {"r²SCAN+rVV10": 1.85, "HSE06-D3(BJ)": 2.2}, "dipole_e_Å": 0.16, "other_bonds_since_the_reactants": "In7–P78 formed"}, {"state": "the surface after the step", "is": "a minimum", "lengths_Å": {"P78–In8": 5.27}, "stiff_vibrations_per_cm": [2180, 2358, 2368], "bonded_neighbours_Å": {"In8": "As5 2.56, As20 2.58, As4 2.63", "P78": "H81 1.42, H80 1.42, In7 2.54"}, "bader_charges_e": {"In8": 0.76, "P78": 0.72}, "gap_eV": {"r²SCAN+rVV10": 1.83, "HSE06-D3(BJ)": 2.18}, "band_edges_from_the_vacuum_eV": {"r²SCAN+rVV10": {"highest_filled": -5.43, "lowest_empty": -3.6}, "HSE06-D3(BJ)": {"highest_filled": -5.6, "lowest_empty": -3.42}}, "dipole_e_Å": 0.05, "other_bonds_since_the_reactants": "In7–P78 formed"}, {"state": "the leaving gas", "is": "a molecule of CH₄", "lengths_Å": {"H79–C74": 1.09}, "bonded_neighbours_Å": {"C74": "H76 1.09, H79 1.09, H75 1.09, H77 1.09", "H79": "C74 1.09"}, "bader_charges_e": {"C74": 0.02, "H79": -0.01}, "homo_lumo_gap_eV": {"r²SCAN+rVV10": 9.73, "HSE06-D3(BJ)": 10.18}}]}, "structures": {"about": "Positions in Å of the reacting groups and the atoms that hold them, with the vacuum along +z. The slab is periodic in its plane, so two bonded atoms may be printed a cell apart. The minima and saddles are r²SCAN+rVV10's.", "the path's start": "As4 2.23 4.60 15.85; As5 6.47 4.21 16.32; In7 -0.15 5.75 15.71; In8 4.56 6.02 16.17; As20 4.31 7.44 13.93; C74 4.33 7.26 17.95; H75 3.73 8.14 17.71; H76 3.85 6.68 18.74; H77 5.31 7.58 18.28; P78 0.17 7.33 17.94; H79 1.45 7.88 18.19; H80 -0.06 6.72 19.19; H81 -0.63 8.48 18.08", "the saddle": "As4 2.13 4.49 15.75; As5 6.43 4.26 16.33; In7 -0.17 5.91 15.90; In8 4.40 5.88 15.94; As20 4.29 7.50 13.88; C74 4.34 7.31 17.84; H75 4.05 8.37 17.90; H76 4.31 6.85 18.82; H77 5.40 7.36 17.55; P78 1.21 7.03 17.79; H79 2.92 7.08 17.54; H80 1.11 6.07 18.82; H81 0.72 8.14 18.51", "the path's end": "As4 2.09 4.59 15.83; As5 6.48 4.21 16.30; In7 -0.24 6.03 16.15; In8 4.49 5.64 15.56; As20 4.30 7.55 13.83; C74 4.38 7.44 18.13; H75 4.27 8.28 18.81; H76 4.54 6.53 18.70; H77 5.23 7.65 17.48; P78 0.30 7.39 18.23; H79 3.45 7.38 17.56; H80 -0.59 6.61 19.03; H81 -0.69 8.37 17.94"}, "run_times": ["relaxations with the learned potential PET-MAD and D3(BJ) (77 atoms): 30 s on 8 vCPUs (AMD EPYC).", "search for the step's paths with the learned potential PET-MAD and D3(BJ) (81 atoms): 1,001 s on 16 vCPUs (Intel Xeon).", "r²SCAN+rVV10 relaxation in our DFT code, with the learned potential PET-MAD choosing the steps, 5 runs (76 to 81 atoms): 59 to 147 s each on 16 vCPUs (AMD EPYC).", "r²SCAN+rVV10 single point in our DFT code, with a search for lower electronic states, 8 runs (76 to 81 atoms): 118 to 449 s each on 16 vCPUs (AMD EPYC, Intel Xeon).", "r²SCAN+rVV10 relaxation of a molecule in our DFT code, with the learned potential PET-MAD choosing the steps, 3 runs (4 to 5 atoms): 12 to 22 s each on 8 vCPUs (AMD EPYC).", "r²SCAN+rVV10 single point of a molecule in our DFT code, with a search for lower electronic states, 2 runs (4 to 5 atoms): 16 to 18 s each on 8 vCPUs (AMD EPYC).", "r²SCAN+rVV10 search for saddles and their ends in our DFT code, with the learned potential PET-MAD choosing the steps (81 atoms): 1,034 s on 16 vCPUs (AMD EPYC).", "rev-vdW-DF2 single point of a molecule in our DFT code, with a search for lower electronic states, 2 runs (4 to 5 atoms): 9 to 12 s each on 8 vCPUs (AMD EPYC).", "RPBE single point of a molecule in our DFT code, with a search for lower electronic states, 2 runs (4 to 5 atoms): 6 to 7 s each on 8 vCPUs (AMD EPYC).", "HSE06-D3(BJ) single point of a molecule in our DFT code, with a search for lower electronic states, 2 runs (4 to 5 atoms): 10 to 14 s each on 8 vCPUs (AMD EPYC).", "ωB97M-V single point of a molecule in our DFT code, with a search for lower electronic states, 2 runs (4 to 5 atoms): 29 to 34 s each on 8 vCPUs (AMD EPYC).", "rev-vdW-DF2 single point in our DFT code, with a search for lower electronic states (77 atoms): 141 s on 16 vCPUs (Intel Xeon).", "RPBE single point in our DFT code, with a search for lower electronic states (77 atoms): 114 s on 16 vCPUs (AMD EPYC).", "HSE06-D3(BJ) single point in our DFT code, with a search for lower electronic states (77 atoms): 27 s on one H100.", "ωB97M-V single point in our DFT code, with a search for lower electronic states (77 atoms): 82 s on one H100.", "rev-vdW-DF2 single points on 4 structures in our DFT code, with a search for lower electronic states (81 atoms): 344 s on 16 vCPUs (AMD EPYC).", "RPBE single points on 4 structures in our DFT code, with a search for lower electronic states (81 atoms): 370 s on 16 vCPUs (AMD EPYC).", "HSE06-D3(BJ) single points on 4 structures in our DFT code, with a search for lower electronic states (81 atoms): 110 s on one H100.", "ωB97M-V single points on 4 structures in our DFT code, with a search for lower electronic states (81 atoms): 371 s on one H100.", "r²SCAN+rVV10 force constants by finite differences in our DFT code, 5 runs (76 to 81 atoms): 889 to 2,580 s each on 16 vCPUs (AMD EPYC, Intel Xeon).", "r²SCAN+rVV10 force constants by finite differences in our DFT code, 2 runs (4 to 5 atoms): 36 to 70 s each on 8 vCPUs (AMD EPYC)."]}